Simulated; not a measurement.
{"formula": "V2NiRh3", "space_group": "Cmmm", "property": "Bader charges", "method": {"name": "r²SCAN, with Bader's analysis of the density", "program": "our DFT code", "known_error": "In our tests on over 100 crystals, our DFT code's and VASP's mean charges of an element differed by 0.01 e in the median, and by about 0.3 e at most, in perchlorates, where our DFT code's match a calculation with all the electrons."}, "notes": ["Sites are numbered by element in the order of the structure's list, and are given only where an element's atoms differ by 0.05 e or more.", "A Bader charge is not an oxidation state: in a salt it's usually smaller, and in an alloy it also counts how the atoms share the space.", "Our own script averages the atoms' charges, and gives any maximum of the density on a bond between two like atoms of a non-metal or metalloid to those atoms.", "Electrons between the atoms, as in an electride, count as an atom's unless the density has a maximum there.", "The remaining notes are on the crystal's structure and ground state.", "r²SCAN can give a metal moments that are too large, or that the real one lacks, and can choose the wrong order."], "structure": {"cell": {"a": 3.816, "b": 11.431, "c": 3.57}, "sites": [["V", "4i", 0, 0.3386, 0], ["Ni", "2a", 0, 0, 0], ["Rh", "2c", 0.5, 0, 0.5], ["Rh", "4j", 0, 0.1662, 0.5]], "relaxed_in": "r²SCAN", "starting_structure": "a calculated one from the Alexandria database"}, "values": {"mean_charges_e": {"V": 1.18, "Ni": -0.12, "Rh": -0.75}, "charges_of_unlike_sites_e": {"Rh1": -0.64, "Rh2": -0.8}, "mean_basin_volumes_Å3": {"V": 9.4, "Ni": 11.2, "Rh": 15.9}}, "ground_state": {"method": "r²SCAN", "program": "our DFT code", "energy_above_hull_meV_per_atom": 5, "magnetic_order": "ferrimagnetic"}, "run_times": {"this_property": ["Our DFT code, r²SCAN single point with Bader charges (6 atoms, 1,080 k-points, spin-polarised): 99 s on 4 vCPUs (AMD EPYC)."]}}